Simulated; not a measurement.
{"formula": "DyCuGe", "space_group": "P6_3mc", "property": "relaxed structure and ground state", "method": {"name": "vdW-DF3-opt2", "program": "VASP 6.6.1", "in_general": "The crystal is relaxed with density functional theory in VASP, a plane-wave PAW code, using vdW-DF3-opt2, a nonlocal van der Waals functional, with spin. DFT starts from a learned potential's guess (PET-MAD or PET-OMat) where that lies near the starting structure, and from the starting structure too where the guess goes far. A few collinear magnetic orders are tried wherever a moment survives, and the relaxation keeps the starting symmetry unless such an order lowers it. All this is at 0 K, for perfectly ordered crystals, without zero-point energy, spin–orbit coupling or a Hubbard U. VASP gives the energies, forces and stresses, and our own optimiser moves the atoms and the cell, with the stress corrected for the finite cutoff.", "caveats": ["Holding 4f in the core can leave false steps in formation energy against La and Lu, which keep it in the valence. We haven't measured them in vdW-DF3-opt2. A frozen 4f shell overstates the lanthanides' contraction. In our r²SCAN tests against measured cells, insulators' volumes were typically 2% too large with Pr or Nd and 1 to 2% too small with Dy to Tm, against 0.5% too large with Y, La or Lu.", "Our PAW files hold the 4f electrons of Dy in the core, as those of a trivalent ion, so its 4f moments and levels are left out unless a method treats that shell by name."]}, "notes": ["Dy is calculated as trivalent, with its 4f electrons held in the core, so their moment and levels are left out.", "Holding 4f in the core can leave false steps in formation energy against La and Lu, which keep it in the valence. We haven't measured them in vdW-DF3-opt2. A frozen 4f shell overstates the lanthanides' contraction. In our r²SCAN tests against measured cells, insulators' volumes were typically 2% too large with Pr or Nd and 1 to 2% too small with Dy to Tm, against 0.5% too large with Y, La or Lu."], "structure": {"cell": {"a": 4.234, "c": 7.149}, "sites": [["Dy", "2a", 0, 0, 0], ["Cu", "2b", "1/3", "2/3", 0.2166], ["Ge", "2b", "1/3", "2/3", 0.7747]], "relaxed_in": "vdW-DF3-opt2", "starting_structure": "a calculated one from the Materials Project", "before_relaxation": {"space_group": "P6_3mc", "cell": {"a": 4.232, "c": 7.203}, "sites": [["Dy", "2a", 0, 0, 0], ["Cu", "2b", "1/3", "2/3", 0.2139], ["Ge", "2b", "1/3", "2/3", 0.7758]]}}, "values": {"volume_Å3_per_atom": 18.5, "density_g_per_cm3": 8.94, "formation_energy_eV_per_atom": -0.729, "band_gap_eV": 0.0, "magnetic_order_without_4f_moments": "none"}, "notes_on_the_results": {"notes": ["Relaxed DyCuGe: space group P6_3mc, 6 atoms in the primitive cell, 18.50 Å³ per atom, 8.94 g/cm³", "Neighbours: Dy has 6 Cu (3 at 2.89 and 3 at 3.17 Å), 6 Ge (3 at 2.93 and 3 at 3.14 Å) and 2 Dy at 3.57 Å. Cu has 4 Ge (3 at 2.48 and 1 at 3.16 Å) and 6 Dy (3 at 2.89 and 3 at 3.17 Å). Ge has 4 Cu (3 at 2.48 and 1 at 3.16 Å) and 6 Dy (3 at 2.93 and 3 at 3.14 Å).", "Formation energy: −0.729 eV per atom, from hcp Dy (space group P6_3/mmc), fcc Cu (space group Fm-3m) and Ge (space group Fd-3m).", "Magnetism: no moments. No lower state came from starting with parallel spins. Dy's 4f moment is left out, since its 4f electrons are held in the core.", "Band gap (vdW-DF3-opt2): none, so it is a metal. Its electrons could fill whole bands, but these overlap the next by at least 1.05 eV. The density of states at the Fermi level, averaged over about 0.1 eV, is 0.16 per eV per atom."]}, "run_times": {"this_calculation": ["The learned potential PET-OMat, first guess at the structure, which DFT may not use (6 atoms): 9 s on 4 vCPUs (Intel Xeon).", "VASP, vdW-DF3-opt2 single point, 4 runs (6 atoms): from 26 s (75 k-points, spin-polarised, light settings) to 77 s (600 k-points) on 16 vCPUs (Intel Xeon), summing to 3.2 min.", "The learned potential PET-OMat, finite-difference Hessian to precondition DFT's relaxation (6 atoms): 9 s on 4 vCPUs (Intel Xeon).", "VASP, vdW-DF3-opt2 relaxation (6 atoms, 196 k-points, 4 steps): 2.0 min on 16 vCPUs (AMD EPYC).", "VASP, vdW-DF3-opt2 single point with band energies (6 atoms, 486 k-points, bands at 112 k-points): 70 s on 16 vCPUs (AMD EPYC).", "Together these used 1.7 vCPU-hours."]}}